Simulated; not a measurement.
{"formula": "MgGe2Te3", "space_group": "Immm", "property": "electronic permittivity and Born charges", "method": {"name": "HSE06 perturbation theory, with the ions held, on the structure from r²SCAN+rVV10", "program": "dft", "known_error": "In our tests of HSE06 on 19 crystals without moments, the electronic permittivity was typically 2% from the measured one, and at worst 35% too low."}, "notes": ["The indices and the reflectance, at normal incidence, hold well below the gap and above the vibrations, and the polarisability is by Clausius and Mossotti's relation. A single permittivity is a mean over directions, and the single index and the reflectance follow from the mean electronic permittivity. The principal indices are listed lowest first, and the birefringence is their spread.", "Tensors have x along a and y in the plane of a and b, and a Born tensor is that of the atom at its site's listed position, with a row for each direction of the field. An element's sites are numbered in the structure's order.", "The values leave out spin–orbit coupling."], "caution": "Some of these results are doubtful; see the notes after them.", "structure": {"cell": {"a": 4.228, "b": 5.926, "c": 12.592}, "sites": [["Mg", "2a", 0, 0, 0], ["Ge", "4i", 0, 0, 0.3343], ["Te", "2d", 0.5, 0, 0.5], ["Te", "4j", 0.5, 0, 0.1662]], "relaxed_in": "r²SCAN+rVV10", "starting_structure": "a calculated one from the Alexandria database"}, "values": {"electronic_permittivity": 30.3, "refractive_index": 5.5, "principal_refractive_indices": [4.751, 5.224, 6.396], "birefringence": 1.646, "reflectance_below_the_gap": 0.479, "electronic_polarisability_Å3_per_formula_unit": 34.2, "electronic_permittivity_tensor": [[27.3, 0, 0], [0, 40.9, 0], [0, 0, 22.6]], "born_charges_e": [{"site": "Mg", "mean": 3.73, "tensor": [[3.79, 0, 0], [0, 2.78, 0], [0, 0, 4.62]]}, {"site": "Ge", "mean": 7.15, "tensor": [[7.08, 0, 0], [0, 9.08, 0], [0, 0, 5.29]]}, {"site": "Te1", "mean": -5.24, "tensor": [[-7.35, 0, 0], [0, -2.53, 0], [0, 0, -5.85]]}, {"site": "Te2", "mean": -6.39, "tensor": [[-5.3, 0, 0], [0, -9.2, 0], [0, 0, -4.67]]}]}, "ground_state": {"method": "r²SCAN+rVV10", "program": "dft", "energy_above_hull_meV_per_atom": 61, "magnetic_order": "none"}, "notes_on_the_results": {"notes": ["Those differ slightly, which adds to the error of any difference between the runs, and can by itself fail a check.", "The field's first k-mesh was too coarse, so HSE06's response is from a finer one.", "Where the gap without exact exchange is narrow or closed, as it is here, HSE06's electronic permittivity can be far off.", "The structure's stability wasn't tested in HSE06. In r²SCAN+rVV10 a vibration at Γ is imaginary, at 84i cm⁻¹.", "The remaining notes are on the crystal's structure and ground state.", "In r²SCAN+rVV10, a gap as narrow as this crystal's is often half the real one, or less."]}, "run_times": {"this_property": ["HSE06 single point (6 atoms, 48 k-points): 13 s on 16 vCPUs (Intel Xeon).", "HSE06 DFPT permittivity and Born charges with their ground state (6 atoms, 48 k-points): 14 min on 16 vCPUs (Intel Xeon).", "r²SCAN DFPT permittivity and Born charges with their ground state (6 atoms, 48 k-points): 2.4 min on 4 vCPUs (Intel Xeon).", "r²SCAN DFPT permittivity and Born charges with their ground state (6 atoms, 243 k-points, 1,125-point k-mesh for the density and further k-points of its own for the field's response): 6.1 min on 16 vCPUs (Intel Xeon).", "HSE06 DFPT permittivity and Born charges with their ground state (6 atoms, 243 k-points, further k-points of its own for the field's response): 8.7 min on 32 vCPUs (Intel Xeon).", "Together these used 10 vCPU-hours."]}}